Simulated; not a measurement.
{"formula": "Ba2Pd2Bi", "space_group": "Immm", "property": "relaxed structure and formation energy", "method": {"name": "r²SCAN+rVV10", "program": "our DFT code"}, "notes": ["A learned potential took the relaxation's first steps, and DFT finished it. No distortion of lower symmetry was looked for, except any that an order of spins or orbitals brings, so the crystal may be unstable against one.", "The values with spin–orbit coupling rest on a further run, with no atom moved. All the others leave it out. In our tests on six compounds, our DFT code and VASP differed by 0.01 eV per atom on average in the coupling's effect on the formation energy.", "The hull is built from a list of measured and predicted phases of these elements, in the same method. Most of those were relaxed by a learned potential and then loosely by DFT, which in a few left the potential's cell as it was.", "In our tests the cohesive energies of 22 transition metals missed by 0.4 eV per atom on average, and a compound carries its elements' errors in proportion.", "Without spin–orbit coupling, which lowers free atoms of Tl, Pb, Bi and Po, the cohesive energy is too high.", "The states at the Fermi level are averaged over about 0.1 eV.", "The formation energy is relative to bcc Ba, fcc Pd (ferromagnetic in r²SCAN+rVV10, unlike the real metal; the moments lower that metal by about 10 meV per Pd atom) and rhombohedral Bi.", "Our list of phases has no other structure of this formula, so none was compared."], "structure": {"cell": {"a": 4.814, "b": 6.175, "c": 9.496}, "sites": [["Ba", "4i", 0, 0, 0.2947], ["Pd", "4g", 0, 0.2765, 0], ["Bi", "2b", 0, 0.5, 0.5]], "relaxed_in": "r²SCAN+rVV10", "before_relaxation": {"source": "a calculated one from the Alexandria database", "space_group": "Immm", "cell": {"a": 4.849, "b": 6.338, "c": 9.691}, "sites": [["Ba", "4i", 0, 0, 0.2955], ["Pd", "4g", 0, 0.2794, 0], ["Bi", "2b", 0, 0.5, 0.5]]}}, "values": {"formation_energy_eV_per_atom": -0.775, "energy_above_hull_meV_per_atom": 78, "cohesive_energy_eV_per_atom": 3.95, "band_gap_eV": 0.0, "states_at_fermi_level_per_eV_per_atom": 0.46, "unenhanced_sommerfeld_coefficient_mJ_per_K2_per_mol_of_atoms": 1.09, "density_g_per_cm3": 8.2, "volume_Å3_per_atom": 28.22, "magnetic_order": "none", "formation_energy_with_spin_orbit_eV_per_atom": -0.76, "band_gap_with_spin_orbit_eV": 0.0, "states_at_fermi_level_with_spin_orbit_per_eV_per_atom": 0.47, "dimensions_of_bonding": 3, "is_polar": false, "nearest_neighbours_Å": {"Pd–Pd": 2.76, "Pd–Bi": 2.95, "Ba–Pd": 3.28}, "neighbours": {"Ba": "6 Pd (2 at 3.28 and 4 at 3.39 Å), 4 Bi (2 at 3.65 and 2 at 3.69 Å) and 5 Ba (1 at 3.90 and 4 at 4.01 Å)", "Pd": "2 Pd at 2.76 and 3.41 Å, 2 Bi at 2.95 Å and 6 Ba (2 at 3.28 and 4 at 3.39 Å)", "Bi": "4 Pd at 2.95 Å and 8 Ba (4 at 3.65 and 4 at 3.69 Å) [icosahedron]"}, "lowest_mixture_of_other_formulas": [{"formula": "BaPd2", "space_group": "Fd-3m", "share_of_atoms": 0.5, "formation_energy_eV_per_atom": -0.657, "structure_is_from": "the Materials Project"}, {"formula": "Ba5Bi4", "space_group": "Cmce", "share_of_atoms": 0.3, "formation_energy_eV_per_atom": -1.187, "structure_is_by_analogy": true}, {"formula": "BaPdBi", "space_group": "P-6m2", "share_of_atoms": 0.2, "formation_energy_eV_per_atom": -0.845, "structure_is_by_analogy": true}], "energy_above_that_mixture_meV_per_atom": 78}, "notes_on_the_results": {"notes": ["No lower state came from starting with parallel spins."], "on_the_method": {"known_error": "On compounds with a large volume per atom in our tests, it missed measured formation enthalpies by 0.06 eV per atom and volumes by 1.7% on average. Its competing phases and elements may have used any of our builds. Put on one zero, their energies agreed within 0.13 meV per atom in nine of ten, but about one magnetic run in fifty ended in another state."}}, "run_times": {"relaxation_and_ground_state": ["The learned potential PET-MAD, first guess at the structure, which DFT may not use (5 atoms): 11 s on 4 vCPUs (AMD EPYC).", "Our DFT code, r²SCAN+rVV10 single point, 5 runs (5 atoms): from 9 s (240 k-points, light settings) to 17 s (600 k-points) on 4 vCPUs (AMD EPYC), summing to 60 s.", "Our DFT code, r²SCAN+rVV10 relaxation (5 atoms, 240 k-points, 5 steps): 10 s on 16 vCPUs (AMD EPYC).", "Our DFT code, r²SCAN+rVV10 single point with band energies (5 atoms, 384 k-points, bands at 268 k-points): 42 s on 16 vCPUs (Intel Xeon).", "Our DFT code, r²SCAN+rVV10 single point with density of states (5 atoms, 135 k-points, 1,080-point k-mesh for the density of states): 20 s on 4 vCPUs (AMD EPYC).", "Our DFT code, r²SCAN+rVV10+SOC single point with density of states (5 atoms, 135 k-points, 1,080-point k-mesh for the density of states): 21 s on 16 vCPUs (AMD EPYC).", "Together these used 26 vCPU-minutes."]}}